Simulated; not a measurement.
{"formula": "Ni14GaGe", "space_group": "P4/mmm", "property": "relaxed structure and formation energy", "method": {"name": "r²SCAN", "program": "dft", "known_error": "On magnetic metals in our tests, it missed measured formation enthalpies by 0.08 eV per atom and volumes by 2% on average. Its competing phases and elements may have used any of our builds. Put on one zero, their energies agreed within 0.13 meV per atom in nine of ten, but about one magnetic run in fifty ended in another state."}, "notes": ["A learned potential took the relaxation's first steps, and DFT finished it. No distortion of lower symmetry was looked for, except any that an order of spins or orbitals brings, so the crystal may be unstable against one.", "The hull is built from a list of measured and predicted phases of these elements, in the same method. Most of those were relaxed by a learned potential and then loosely by DFT, which in a few left the potential's cell as it was.", "In our tests the cohesive energies of 22 transition metals missed by 0.4 eV per atom on average, and a compound carries its elements' errors in proportion.", "The states at the Fermi level are averaged over about 0.1 eV.", "A label such as Ni1 counts that element's sites, in the structure's order.", "The formation energy is relative to ferromagnetic fcc Ni, α-Ga and diamond Ge.", "Our list of phases has no other structure of this formula, so none was compared.", "r²SCAN can give a metal moments that are too large, or that the real one lacks, and can choose the wrong order."], "values": {"formation_energy_eV_per_atom": -0.103, "energy_above_hull_meV_per_atom": 29, "cohesive_energy_eV_per_atom": 4.59, "band_gap_eV": 0.0, "states_at_fermi_level_per_eV_per_atom": 1.13, "unenhanced_sommerfeld_coefficient_mJ_per_K2_per_mol_of_atoms": 2.67, "density_g_per_cm3": 9.24, "volume_Å3_per_atom": 10.82, "magnetic_order": "ferromagnetic", "kind_of_order_is_decided_in_this_method": true, "net_moment_μB_per_formula_unit": 8.19, "dimensions_of_bonding": 3, "is_polar": false, "nearest_neighbours_Å": {"Ni–Ni": 2.45, "Ni–Ga": 2.49, "Ni–Ge": 2.49}, "neighbours": {"Ni1, Ni2 and Ni4": "12 Ni at 2.45 to 2.49 Å [cuboctahedron]", "Ni3": "2 Ga at 2.49 Å, 2 Ge at 2.49 Å and 8 Ni at 2.51 Å [cuboctahedron]", "Ni5": "10 Ni at 2.45 to 2.51 Å, 1 Ge at 2.51 Å and 1 Ga at 2.51 Å [cuboctahedron]", "Ga": "12 Ni (4 at 2.49 and 8 at 2.51 Å) [cuboctahedron]", "Ge": "12 Ni (4 at 2.49 and 8 at 2.51 Å) [cuboctahedron]"}, "shortest_distances_of_other_pairs_Å": {"Ga–Ge": 3.52}, "lowest_mixture_of_other_formulas": [{"formula": "Ni6GaGe", "space_group": "P4/mmm", "share_of_atoms": 0.5, "formation_energy_eV_per_atom": -0.263, "structure_is_from": "the Materials Project"}, {"formula": "Ni", "share_of_atoms": 0.5}], "energy_above_that_mixture_meV_per_atom": 29}, "structure": {"cell": {"a": 4.974, "c": 6.999}, "sites": [["Ni", "1a", 0, 0, 0], ["Ni", "1c", 0.5, 0.5, 0], ["Ni", "2e", 0, 0.5, 0.5], ["Ni", "2f", 0, 0.5, 0], ["Ni", "8r", 0.2504, 0.2504, 0.2447], ["Ga", "1b", 0, 0, 0.5], ["Ge", "1d", 0.5, 0.5, 0.5]], "relaxed_in": "r²SCAN", "before_relaxation": {"source": "a calculated one from the Alexandria database", "space_group": "P4/mmm", "cell": {"a": 5.043, "c": 7.02}, "sites": [["Ni", "1a", 0, 0, 0], ["Ni", "1c", 0.5, 0.5, 0], ["Ni", "2e", 0, 0.5, 0.5], ["Ni", "2f", 0, 0.5, 0], ["Ni", "8r", 0.2506, 0.2506, 0.2458], ["Ga", "1b", 0, 0, 0.5], ["Ge", "1d", 0.5, 0.5, 0.5]]}}, "notes_on_the_results": {"notes": ["The relaxed crystal is itself among the listed phases, one from Alexandria."]}, "run_times": {"relaxation_and_ground_state": ["The learned potential PET-OMat, first guess at the structure, which DFT may not use (16 atoms): 9 s on 4 vCPUs (AMD EPYC).", "r²SCAN single point, 11 runs (16 atoms): from 17 s (256 k-points, light settings) to 79 s (256 k-points, spin-polarised, light settings) on 4 vCPUs (Intel Xeon), summing to 8.2 min.", "r²SCAN single point, 5 runs (spin-polarised): from 19 s (16 atoms, 256 k-points, light settings) to 71 s (32 atoms, 600 k-points) on 16 vCPUs, summing to 3.4 min.", "r²SCAN relaxation, 3 runs: from 18 s (16 atoms, 216 k-points, 6 steps) to 65 s (32 atoms, 128 k-points, spin-polarised, 4 steps) on 16 vCPUs (Intel Xeon), summing to 1.7 min.", "r²SCAN single point with band energies (16 atoms, 1,200 k-points, bands at 144 k-points, spin-polarised): 88 s on 16 vCPUs (Intel Xeon).", "Together these used 2.3 vCPU-hours."]}}